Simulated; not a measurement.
{"formula": "Y3(SeO3)4F", "space_group": "P6_3", "property": "lattice thermal conductivity", "of": {"temperature_K": 600}, "method": {"name": "the phonons' Boltzmann equation with three-phonon, four-phonon and isotope scattering, and wave-like tunnelling between branches, on forces from r²SCAN", "program": "The DFT code, phono3py 4.13 and FourPhonon 1.3, with our own scripts for the force constants", "known_error": "In our tests near 300 K, some in PBEsol, crystals that were too anharmonic for this method or had imaginary modes came out at 0.3 to 4 times the measured value."}, "notes": ["The crystal is taken as perfectly ordered, and any mixing of its elements on one kind of site, as in a solid solution, would usually lower the conductivity, and greatly if their masses differ widely.", "An element's sites are numbered in the order in which the structure lists them.", "Wavevectors q are in the reciprocal axes of the conventional cell.", "The remaining notes are on the crystal's structure and ground state.", "The gap in r²SCAN is typically 20 to 30% too narrow, by our tests."], "caution": "Some of these results are doubtful; see the notes after them.", "values": {"conductivity_W_per_m_K": null}, "structure": {"cell": {"a": 10.061, "c": 7.198}, "sites": [["Y", "6c", 0.0704, 0.5249, 0], ["Se", "2b", "1/3", "2/3", 0.594], ["Se", "6c", 0.1371, 0.3013, 0.277], ["O", "6c", 0.0879, 0.4423, 0.2959], ["O", "6c", 0.0834, 0.7229, 0.435], ["O", "6c", 0.1315, 0.769, 0.071], ["O", "6c", 0.1607, 0.5454, 0.6988], ["F", "2b", "1/3", "2/3", 0.0298]], "relaxed_in": "r²SCAN", "starting_structure": "a guess, made by putting other elements into another crystal's structure, and relaxing or resizing it with learned potentials"}, "ground_state": {"method": "r²SCAN", "program": "dft", "energy_above_hull_meV_per_atom": 0, "magnetic_order": "none"}, "notes_on_the_results": {"notes": ["The conductivity isn't settled, since at 600 K the calculated widths of its phonons are on average 8.6% of their frequencies, and we trust this perturbation theory only up to 8%. Without four-phonon scattering, whose calculated rates are unsure once they are so high, the mean width would be 5.4%. The fitted force constants give no imaginary phonon.", "The solution itself came to 0.83 W/(m K), as a mean over directions. That and the figures below may be far off, and count as no values. In our tests, crystals that were too anharmonic mostly came out at 0.4 to 0.9 times their measured conductivities, but CuI at 4 times. The force constants were fitted to the forces in 48 randomly displaced supercells, with Born charges found by perturbation theory with r²SCAN.", "By direction, the solution came to 0.76 W/(m K) in the plane of a and b, and 0.97 along c.", "The heat capacity is 2.42 MJ/(m³ K). In displacements as large as classical thermal motion's, the cubic forces are 21% of the harmonic ones. The strongest bonds set that figure, which says little of a loosely held atom. Over all the modes, most of which carry little heat, the phonons' widths are on average 8.6% of their frequencies, and would be 5.4% without four-phonon scattering. Four-phonon collisions make 39% of the scattering of those that carry the heat.", "Half of the heat is carried by phonons below 37 cm⁻¹, and nine tenths below 205, in a spectrum that reaches 891 and whose widest gap runs from 506 to 657. Half is carried by free paths of over 6.2 nm, in modes that hold 0.39% of the heat capacity. Half is carried by phonons that are faster than 2.1 km/s, and half by those that live longer than 2.0 ps. These medians follow whichever modes still carry the heat, so more scattering can raise them.", "By frequency, in steps of 50 cm⁻¹ from zero, the shares of the heat are 73, 8, 5, 3, 3, 2, 0, 1 and 1%, with 5% above 450. By branch, counted from the lowest at each wavevector, the first 6 carry 22, 28, 15, 12, 1 and 1%, and the other 114 together 22%.", "These are the 8 modes with the largest shares of the heat on this mesh of 125 wavevectors, each with its number of equivalent wavevectors, its frequency, speed and lifetime, and their joint share: branch 4 at q = (1/5, 0, 1/5), ×12, 50 cm⁻¹, 3.4 km/s, 2.0 ps, 9.5%; branch 2 at q = (1/5, 0, 0), ×6, 19 cm⁻¹, 2.4 km/s, 8.5 ps, 9.3%; branch 2 at q = (1/5, 0, 1/5), ×12, 32 cm⁻¹, 2.5 km/s, 3.4 ps, 8.2%; branch 3 at q = (1/5, 0, 0), ×6, 31 cm⁻¹, 3.7 km/s, 3.0 ps, 7.8%; branch 1 at q = (1/5, 0, 1/5), ×12, 27 cm⁻¹, 2.1 km/s, 3.6 ps, 6.1%; branch 1 at q = (0, 0, 1/5), ×2, 21 cm⁻¹, 2.4 km/s, 7.8 ps, 3.9%; branch 2 at q = (0, 0, 1/5), ×2, 24 cm⁻¹, 2.4 km/s, 6.0 ps, 3.0%; branch 3 at q = (0, 0, 1/5), ×2, 44 cm⁻¹, 4.3 km/s, 1.5 ps, 2.4%. The modes nearest Γ also stand for the longer waves that the mesh misses, so their shares, and those of the lowest frequencies, depend on the mesh. The four-phonon rates are sampled at random, so the lifetime and share of a mode that is scattered mostly that way can be far off.", "It would be 24% higher without four-phonon scattering, the same with one isotope of each element, and the same by relaxation times, which treat every collision as resisting the flow. Tunnelling between modes gives 68% of it, or 0.57 W/(m K), which is left out of the shares of the heat above. Our own correction for the longest sound waves, which phono3py's mesh samples poorly, gives 7% of the conductivity. In grains of 100 nm, whose walls scatter every phonon, it is 0.81 W/(m K), or 98% as much. That includes 0.57 W/(m K) of tunnelling, which was calculated again with the walls' scattering added to the modes' widths. Of the heat in those grains, tunnelling aside, half is carried below 42 cm⁻¹ and nine tenths below 218, and the lowest three branches carry 62%. With tunnelling, the conductivity within such a grain is 0.74 W/(m K) along a, 0.74 along b and 0.94 along c. Tunnelling isn't calculated again for the mean values without four-phonon scattering and with one isotope of each element, but is held at 0.57 W/(m K).", "By the fitted force constants, the lowest optical mode at Γ is 36 cm⁻¹, moving the atoms mostly perpendicular to c, with 42% of its kinetic energy on Se (42% on Se2), 37% on Y and 21% on O; and the lowest mode of the waves that double the cell, at M, is 20 cm⁻¹, moving the atoms mostly perpendicular to c, with 41% of its kinetic energy on Se (35% on Se2), 36% on Y and 22% on O. Under 40 cm⁻¹ the fit can be off by tens of cm⁻¹, and can hide a weak instability. A mode can be low because its atoms are heavy, so these shares needn't show which atom is held most loosely.", "At 600 K its phonons are strongly damped. Heat then also shifts their frequencies, which is left out, and can change the value by a third or more.", "A separate calculation of its harmonic spectrum, by frozen waves, found no imaginary mode at its own wavevectors."]}, "run_times": {"this_property": ["Drawing of randomly displaced supercells: 3 s on 4 vCPUs (Intel Xeon).", "r²SCAN single point, 52 runs: from 10 s (120 atoms, 2 k-points) to 83 s (200 atoms, 2 k-points) on 16 vCPUs, summing to 28 min.", "r²SCAN DFPT permittivity and Born charges with their ground state (40 atoms, 36 k-points, further k-points of its own for the field's response): 44 s on 16 vCPUs (Intel Xeon).", "phono3py and FourPhonon, phonon Boltzmann transport with three-phonon scattering and randomly sampled four-phonon processes, after a fit of force constants to given forces (40 atoms, 125 three-phonon q-points): 7.4 min on 16 vCPUs (AMD EPYC).", "Together these used 9.5 vCPU-hours."]}}